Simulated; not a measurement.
{"formula": "NH4NaPO3F·H2O", "space_group": "Pc", "property": "Bader charges", "method": {"name": "r²SCAN+rVV10, with Bader's analysis of the density", "program": "our DFT code", "known_error": "In our tests on over 100 crystals, our DFT code's and VASP's mean charges of an element differed by 0.01 e in the median, and by about 0.3 e at most, in perchlorates, where our DFT code's match a calculation with all the electrons."}, "notes": ["Sites are numbered by element in the order of the structure's list, and are given only where an element's atoms differ by 0.05 e or more.", "A Bader charge is not an oxidation state: in a salt it's usually smaller, and in an alloy it also counts how the atoms share the space.", "Our own script averages the atoms' charges, and gives any maximum of the density on a bond between two like atoms of a non-metal or metalloid to those atoms.", "The remaining notes are on the crystal's structure and ground state.", "The gap in r²SCAN+rVV10 is typically 20 to 30% too narrow, by our tests."], "values": {"mean_charges_e": {"Na": 0.9, "P": 3.86, "O": -1.49, "N": -1.21, "H": 0.54, "F": -0.86}, "charges_of_unlike_sites_e": {"O1": -1.57, "O2": -1.26, "O3": -1.54, "O4": -1.57, "H1": 0.5, "H2": 0.51, "H3": 0.62, "H4": 0.61, "H5": 0.51, "H6": 0.51}, "mean_basin_volumes_Å3": {"Na": 8.3, "P": 2.9, "O": 17.9, "N": 16.6, "H": 2.3, "F": 15.3}}, "structure": {"cell": {"a": 4.842, "b": 8.878, "c": 7.623, "beta": 128.04}, "sites": [["Na", "2a", 0, 0.0394, 0], ["P", "2a", 0.3959, 0.2195, 0.5108], ["O", "2a", 0.067, 0.1735, 0.2853], ["O", "2a", 0.3378, 0.2222, 0.9889], ["O", "2a", 0.4387, 0.3883, 0.5517], ["O", "2a", 0.471, 0.128, 0.7024], ["N", "2a", 0.8935, 0.4476, 0.0109], ["H", "2a", -0.0213, 0.3527, 0.1092], ["H", "2a", 0.1039, 0.494, 0.5415], ["H", "2a", 0.3513, 0.1976, 0.8692], ["H", "2a", 0.5797, 0.2092, 0.1217], ["H", "2a", 0.7329, 0.4155, 0.8447], ["H", "2a", 0.7461, 0.4863, 0.5376], ["F", "2a", 0.7088, 0.1771, 0.5]], "relaxed_in": "r²SCAN+rVV10", "starting_structure": "a measured one from the Crystallography Open Database"}, "ground_state": {"method": "r²SCAN+rVV10", "program": "our DFT code", "energy_above_hull_meV_per_atom": 18, "magnetic_order": "none"}, "run_times": {"this_property": ["Our DFT code, r²SCAN+rVV10 single point with Bader charges (28 atoms, 144 k-points): 19 s on 16 vCPUs (AMD EPYC)."]}}